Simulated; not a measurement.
{"formula": "MgAgGa2", "space_group": "P4/mmm", "property": "optical response and colour of a metal", "method": {"name": "r²SCAN", "program": "dft", "known_error": "In our tests on 21 metals, its reflectance near 633 nm missed the measured one by 4 percentage points in the median, but by 19 to 28 in copper, TiN and AuAl₂, and in an earlier test by 38 in VN."}, "notes": ["The spectrum is that of independent particles, without local fields or spin–orbit coupling. The free electrons' damping isn't calculated, but taken as 0.1 eV. The transitions between bands are smeared by 0.1 eV, and their lifetimes, which would smooth peaks and dips, are left out.", "A reflectance is a flat surface's at normal incidence, and the colour is that of its mirror reflection in daylight. They and ε are means over polarisations. The film is free-standing and has that mean ε, and the sunlight is AM1.5G. The sphere is far smaller than the wavelength, and a value for a range is a mean over photon energy. The dip is the lowest clear local minimum from 390 to 750 nm, and its place is only rough.", "r²SCAN puts the filled d bands of Ag too high, so any transitions from them begin too low, in a true metal by some tenths of an eV.", "The lowest plasmon is taken as the first energy at which ε₁ rises through zero with an ε₂ under 2, or under 5 if that zero is sharp. The strongest peak of energy loss can lie far higher. Over 8 eV ε₁ often grazes zero, so the plasmon can be many eV wide, and another zero could have counted. Its energy hasn't been tested against measurement."], "structure": {"cell": {"a": 4.063, "c": 4.231}, "sites": [["Mg", "1a", 0, 0, 0], ["Ag", "1c", 0.5, 0.5, 0], ["Ga", "2e", 0, 0.5, 0.5]], "relaxed_in": "r²SCAN", "starting_structure": "a calculated one from the Alexandria database"}, "values": {"unscreened_plasma_energy_of_free_electrons_eV": 9.59, "least_unscreened_plasma_energy_over_polarisations_eV": 8.58, "polarisation_of_plasmon_and_onset": "across c", "lowest_plasmon_eV": 13.37, "interband_onset_eV": null, "reflectance_percent": {"450 nm": 78, "550 nm": 77, "633 nm": 74, "650 nm": 73}, "permittivity_at_633_nm": {"ε1": -22, "ε2": 22}, "dip_in_reflectance": {"wavelength_nm": 670, "reflectance_percent": 72}, "interband_ε2": {"0.5 eV": 43, "0.75 eV": 28, "1 eV": 16, "1.25 eV": 14, "1.5 eV": 23, "2 eV": 22, "3 eV": 11, "5 eV": 2.6}, "plasmonic_quality_−ε1/ε2_at_633_nm": 0.97, "colour_CIELAB": {"L*": 90, "a*": -1, "b*": -1, "C*": 2}, "sunlight_absorbed_by_an_opaque_piece_percent": 18, "daylight_through_a_10_nm_film_percent": 16, "width_of_hyperbolic_range_eV": 0.0, "absorption_of_a_small_sphere_in_water_um2_per_um3": {"400 to 700 nm": 7.4, "700 to 1350 nm": 2.7}, "mean_interband_ε2_from_800_to_2500_nm": 24}, "ground_state": {"method": "r²SCAN", "program": "dft", "energy_above_hull_meV_per_atom": 62, "magnetic_order": "none"}, "notes_on_the_results": {"notes": ["The free electrons' plasma energy is 9.59 eV (10.1 across c and 8.6 along c). The plasmon is given for light polarised across c, where the crystal conducts best. With the transitions between bands, the lowest plasmon lies at 13.37 eV, where that polarisation's ε₁ rises through zero and ε₂, with the free electrons' part, is 0.58.", "Up to 8 eV, the mean ε₂ of the transitions between bands has a local peak of 27 at 1.6 eV. For light polarised across c, the ε₂ of the transitions between bands is already over 1 at 0.3 eV, the lowest energy that is looked at, so no onset is given. A clear window, in which it stays under 1 just above the plasmon, is looked for only where the plasmon lies under 5 eV.", "At 633 nm, by axis, ε is −33 + 23i across c and 0.48 + 22i along c. Depending on the polarisation, it reflects 83% across c and 55% along c, a contrast of 28 points.", "Between 0.5 and 5 eV, a small sphere of it in water absorbs with its most prominent peak at 1.73 eV, where its cross-section for each volume is 7.3 μm² per μm³ and ε is −5.1 + 11i for the polarisation that absorbs most. By 5 eV that cross-section has risen further, to 175. The sphere's plasmon needs ε₁ near −3.5 and a small ε₂.", "From 1.84 eV to 1.97 eV, ε₁ is negative for one polarisation and positive for another. But to count as hyperbolic it has to be larger in size than ε₂ in both, and no such range is 0.05 eV wide. Within that stretch it comes nearest at 1.88 eV, where ε is −35 + 24i across c and 1.4 + 17i along c."]}, "run_times": {"this_property": ["r²SCAN single point with independent-particle optics (4 atoms, 810 k-points, 405-point k-mesh for the optics, 52 bands, k·p interpolation between the k-points): 30 s on 4 vCPUs (AMD EPYC)."]}}